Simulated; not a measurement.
{"formula": "Nb2O5", "space_group": "C2/c", "property": "a dopant's or impurity's charge states, levels and formation energy", "of": {"defect": "K on Nb's site"}, "series": ["Guests on Nb's site in Nb2O5 (C2/c)", "K on Nb's site in different crystals"], "results": {"r²SCAN": {"method": {"name": "r²SCAN supercell at one k-point, searched from several starting structures in PBEsol, corrected for its size, and set against HSE06's band edges, with the energies of the states that are stable or nearly so from a larger supercell of 168 atoms", "program": "VASP 6.6.1 for the supercells and the alignment of the band edges, and our DFT code for the host's permittivities, gap in HSE06 and competing phases, with our own scripts for the search, the relaxations and the size correction", "known_error": "As it's run here, against 16 measured levels of s and p elements on a site (12 in Si or Ge), this method was 0.09 eV off on average, or 7% of the gap (34% at worst), where guessing mid-gap is 31% off. That passed our mark. It gave no value for 2 more. The tests of the method as it's run here weren't blind: the calculation, and our rules for which values count, were refined after results on those cases had been seen, though nothing was fitted to them. Formation energies were checked only for 8 interstitial 3d metals in Si, and were 0.43 eV (16%) from measured ones on average, and mostly too low.", "formation_energies": "They are VASP's, all raised by 0.21 eV, which is our DFT code's difference from it on single points at a charge of −2, each with its own elements. That is because VASP's PAW files here are lighter. At a charge of +4 the shifted energy still lies about 0.14 eV below our DFT code's."}, "values": {"host_band_gap_in_HSE06_eV": 4.06, "stable_charges": [2, -1, -2, -4], "further_charges_may_be_stable": true, "transition_levels": [{"charges": "+2/-1", "above_valence_band_eV": 1.53, "below_conduction_band_eV": 2.53}, {"charges": "-1/-2", "above_valence_band_eV": 1.91, "below_conduction_band_eV": 2.15}, {"charges": "-2/-4", "above_valence_band_eV": 2.15, "below_conduction_band_eV": 1.91}], "formation_energy_with_fermi_level_at_valence_band_top_eV": {"+2": 3.91, "+1": 5.49, "0": 7.07, "-1": 8.51, "-2": 10.42, "-3": 13.25, "-4": 14.72}, "formation_energy_with_fermi_level_in_mid_gap_eV": 6.36, "growth_for_these_energies": {"favours_the_defect": "most", "chemical_potentials_from_elements_at_0_K_eV": {"K": -3.55, "Nb": -7.36}, "in_equilibrium_with": ["O₂ gas at 1000 K and 1 bar", "solid KNb₅O₁₃ from the Materials Project"]}, "unpaired_electrons": {"+2": 2, "-1": 1, "-2": 0, "-4": 0}, "capture_of_a_carrier": {"charge_before": -1, "captures": "electron", "zero_phonon_line_eV": 2.15, "relaxation_energy_eV": 1.11, "mean_phonon_energy_meV": 81, "huang_rhys_factor": 13.8, "classical_barrier_to_nonradiative_capture_eV": 0.24, "emission_peak_if_radiative_eV": 1.04, "emission_width_at_300_K_eV": 0.74}}, "bader_charges": {"method": "Bader's partition of r²SCAN's density in our DFT code, on VASP's structures and spins, in units of e. They are usually much smaller than formal charges.", "by_the_cell's_charge": {"+4": {"guest": 0.88, "atom_that_it_replaces": 2.88, "nearest_neighbours": [{"element": "O", "count": 6, "mean_charge": -0.91, "in_the_perfect_crystal": -1.14}]}, "+2": {"guest": 0.87, "atom_that_it_replaces": 2.88, "nearest_neighbours": [{"element": "O", "count": 7, "mean_charge": -0.86, "in_the_perfect_crystal": -1.15}]}, "−1": {"guest": 0.85, "atom_that_it_replaces": 2.88, "nearest_neighbours": [{"element": "O", "count": 6, "mean_charge": -0.95, "in_the_perfect_crystal": -1.15}]}, "−2": {"guest": 0.84, "atom_that_it_replaces": 2.88, "nearest_neighbours": [{"element": "O", "count": 6, "mean_charge": -1.0, "in_the_perfect_crystal": -1.17}]}, "−4": {"guest": 0.83, "atom_that_it_replaces": 2.88, "nearest_neighbours": [{"element": "O", "count": 6, "mean_charge": -1.1, "in_the_perfect_crystal": -1.17}]}}}, "second_code": {"method": "Our DFT code repeated the stable states in r²SCAN as single points on VASP's structures and spins, with its own PAW files and its own energies of the elements. It then searched each for a lower electronic state, with the spin free and the atoms held. The structures, the band edges, any change in a larger supercell and any hydrogen-like estimate are taken from the first calculation, so those aren't checked.", "levels_above_valence_band": {"(+2/−1)": {"VASP_eV": 1.53, "dft_eV": 1.49, "difference_as_percent_of_the_gap": -1.0}, "(−1/−2)": {"VASP_eV": 1.91, "dft_eV": 1.9, "difference_as_percent_of_the_gap": -0.1}, "(−2/−4)": {"VASP_eV": 2.15, "dft_eV": 2.12, "difference_as_percent_of_the_gap": -0.9}}, "formation_energy_from_the_elements_in_mid_gap": {"VASP_eV": 9.96, "dft_eV": 10.16, "difference_as_percent": 2.1}, "search_by_charge": {"+4": "It found no state more than 0.05 eV lower.", "+2": "It found no state more than 0.05 eV lower.", "−1": "It found no state more than 0.05 eV lower.", "−2": "It found no state more than 0.05 eV lower.", "−4": "It found no state more than 0.05 eV lower."}}, "g0w0": {"method": "Our DFT code ran G₀W₀ from r²SCAN, without spin–orbit coupling, on the host's own cell, with a k-mesh of 3×3×3, and on the defect's closed shells, with the supercell's 70 sites and one k-point. A closed shell's quasiparticle gives the level with the atoms held, and our own code corrects that for the cell's size, taking its charge as a point. VASP's energy of the relaxation that follows is added where an electron leaves, and subtracted where one arrives. A level that takes several electrons at once is the mean of its steps. These levels weren't converged in the cell's size or checked against measurements, and a d or f level can depend strongly on the functional from which G₀W₀ starts.", "host's_gap_eV": 4.08, "levels": {"(−1/−2)": {"r²SCAN's_level_as_percent_of_HSE06's_gap": 47, "no_value_in_G₀W₀": "Some of the charge went to a band."}}}}, "HSE06": {"method": {"name": "HSE06 supercell at one k-point, with the atoms relaxed from where r²SCAN left them after a search in PBEsol, and corrected for its size, with r²SCAN's changes of energy in a larger supercell of 168 atoms", "program": "Our DFT code, after the semilocal runs in VASP 6.6.1, with our own scripts for the search, the relaxations and the size correction", "known_error": "As it's run here, against 18 measured levels of s and p elements on a site (13 in Si or Ge), this method was 0.08 eV off on average, or 9% of the gap (36% at worst), and mostly too high, where guessing mid-gap is 32% off. That passed our mark. The tests of the method as it's run here weren't blind: the calculation, and our rules for which values count, were refined after results on those cases had been seen, though nothing was fitted to them."}, "values": {"host_band_gap_eV": 4.08, "stable_charges": null, "transition_levels": [{"charges": "+4/+2", "above_valence_band_eV": null, "below_conduction_band_eV": null}, {"charges": "+2/-1", "above_valence_band_eV": 1.56, "below_conduction_band_eV": 2.52}, {"charges": "-1/-2", "above_valence_band_eV": 1.93, "below_conduction_band_eV": 2.15}, {"charges": "-2/-4", "above_valence_band_eV": 2.21, "below_conduction_band_eV": 1.87}], "capture_of_a_carrier": {"charge_before": -1, "captures": "electron", "zero_phonon_line_eV": 2.15, "relaxation_energy_eV": 1.32, "mean_phonon_energy_meV": 86, "huang_rhys_factor": 15.4, "classical_barrier_to_nonradiative_capture_eV": 0.13, "emission_peak_if_radiative_eV": 0.83, "emission_width_at_300_K_eV": 0.82}}}, "DD-RSH-CAM": {"method": {"name": "DD-RSH-CAM supercell at one k-point, with the atoms relaxed from where r²SCAN left them after a search in PBEsol, and from its own state with a further hole, and corrected for its size, with r²SCAN's changes of energy in a larger supercell of 168 atoms", "program": "Our DFT code, after the semilocal runs in VASP 6.6.1, with our own scripts for the search, the relaxations and the size correction", "known_error": "As it's run here, against 16 measured levels of s and p elements on a site (13 in Si or Ge), this method was 0.10 eV off on average, or 10% of the gap (42% at worst), and mostly too high, where guessing mid-gap is 31% off. That passed our mark. It gave no value for 2 more. The tests of the method as it's run here weren't blind: the calculation, and our rules for which values count, were refined after results on those cases had been seen, though nothing was fitted to them."}, "values": {"host_band_gap_eV": 4.82, "stable_charges": null, "transition_levels": [{"charges": "+4/+2", "above_valence_band_eV": null, "below_conduction_band_eV": null}, {"charges": "+2/-1", "above_valence_band_eV": 2.15, "below_conduction_band_eV": 2.66}, {"charges": "-1/-2", "above_valence_band_eV": 2.59, "below_conduction_band_eV": 2.23}, {"charges": "-2/-4", "above_valence_band_eV": 2.81, "below_conduction_band_eV": 2.01}]}}}, "agreement": "This defect has no settled list of stable charges in HSE06 or DD-RSH-CAM, so the functionals aren't compared on those, or on whether it has donor or acceptor levels. Of the levels that can be compared, (+2/−1) differs most: r²SCAN, HSE06 and DD-RSH-CAM put it 38%, 38% and 45% of the way up their gaps, and differ by 7% of the gap. Levels that aren't settled in HSE06 and DD-RSH-CAM are left out of this comparison, and may differ more. These results aren't independent: the hybrids start from r²SCAN's structures and spins, from each other's, or from their own with a further hole, and try no other charge, and r²SCAN takes HSE06's band edges.", "formation_energy_from_the_elements_in_mid_gap": {"about": "The guest comes from its element at 0 K, and any atom that it replaces returns to its own, so no compound limits their chemical potentials. The Fermi level is in the middle of HSE06's gap, and each method has its own lowest charge there. The elements have r²SCAN's structures and magnetic orders in each method, but for weak moments and moves worth under 0.05 eV, and any change that r²SCAN found in a larger supercell is added in each, unless the notes on HSE06 say otherwise. Unless it's noted otherwise, the r²SCAN and rev-vdW-DF2 values are VASP's, shifted by our DFT code's difference from it on single points in r²SCAN. The HSE06 value comes from the same code and supercells as its levels, with no dispersion forces. The rev-vdW-DF2 value comes from single points in VASP on r²SCAN's structures and spins, at each charge within 0.5 eV of the lowest in r²SCAN. HSE06's and rev-vdW-DF2's formation energies haven't been checked against measurements. The shift of VASP's values is 0.21 eV upwards.", "r²SCAN": {"program": "VASP, shifted towards our DFT code", "charge": -2, "energy_eV": 10.16}, "HSE06": {"no_value": "It isn't settled in this method."}, "rev-vdW-DF2": {"program": "VASP, shifted towards our DFT code", "charge": -2, "energy_eV": 9.5}, "agreement": {"on_the_sign": "they agree", "spread_eV": 0.66, "spread_as_percent_of_the_mean_size": 7}}, "explaining_quantities": {"about": "These are for the first supercell, and the charges that came out stable, except those whose energy is only an estimate. Each functional relaxes from the last one's structure, and stops once it's predicted to gain under 8 meV more (16 in r²SCAN, after its first step), so distances may be a few hundredths of an Å off its own minimum, or still the last one's. One k-point can split bonds that should be equal, by as much as 6% for a soft centre in a narrow gap, and so a splitting of that size doesn't show a real distortion. A guest's move off its site may be false too. Orbitals are Kohn–Sham ones at the supercell's one k-point, which misses the band edges, and count from that functional's own valence-band top with no correction for the cell's charge, so they aren't transition levels. The nearest atoms needn't all be bonded.", "host_band_edges_on_r²SCAN's_structure_with_the_mean_potentials_aligned": {"r²SCAN": {"valence_band_top_eV": 0.0, "conduction_band_bottom_eV": 3.01}, "HSE06": {"valence_band_top_eV": -0.7, "conduction_band_bottom_eV": 3.36}}, "host_static_permittivity_in_r²SCAN_principal_values": [17.1, 30.3, 58.0], "r²SCAN": {"moments_and_shares": "within VASP's atomic spheres", "nearest_atoms_of_the_replaced_atom_Å": {"O": [1.82, 1.93, 1.96, 2.06, 2.13, 2.23]}, "by_charge": {"+4": {"is_settled": false, "nearest_atoms_Å": {"O": [2.39, 2.44, 2.67, 2.67, 2.77, 2.89]}, "guest_off_its_site_Å": 0.67, "largest_move_of_a_host_atom_Å": 1.83, "the_cell's_moment_μB": 2, "moment_on_the_guest_μB": 0.0, "highest_filled_orbital": {"eV": 0.16, "percent_on_the_guest": 0}, "lowest_empty_orbital": {"eV": 1.05, "percent_on_the_guest": 0}}, "+2": {"nearest_atoms_Å": {"O": [2.47, 2.47, 2.52, 2.61, 2.64, 2.86, 2.91, 3.02]}, "guest_off_its_site_Å": 0.62, "largest_move_of_a_host_atom_Å": 1.52, "the_cell's_moment_μB": 2, "moment_on_the_guest_μB": 0.0, "highest_filled_orbital": {"eV": 0.01, "percent_on_the_guest": 0}, "lowest_empty_orbital": {"eV": 1.47, "percent_on_the_guest": 0}}, "-1": {"nearest_atoms_Å": {"O": [2.39, 2.42, 2.45, 2.58, 2.6, 2.91, 2.92]}, "guest_off_its_site_Å": 0.68, "largest_move_of_a_host_atom_Å": 1.58, "the_cell's_moment_μB": 1, "moment_on_the_guest_μB": 0.0, "highest_filled_orbital": {"eV": 0.05, "percent_on_the_guest": 0}, "lowest_empty_orbital": {"eV": 1.46, "percent_on_the_guest": 0}}, "-2": {"nearest_atoms_Å": {"O": [2.39, 2.4, 2.42, 2.47, 2.55, 2.89, 2.94, 2.96]}, "guest_off_its_site_Å": 0.58, "largest_move_of_a_host_atom_Å": 1.34, "the_cell's_moment_μB": 0, "highest_filled_orbital": {"eV": 0.7, "percent_on_the_guest": 0}, "lowest_empty_orbital": {"eV": 3.09, "percent_on_the_guest": 0}}, "-4": {"nearest_atoms_Å": {"O": [2.35, 2.37, 2.38, 2.38, 2.43, 2.59]}, "guest_off_its_site_Å": 0.36, "largest_move_of_a_host_atom_Å": 0.94, "the_cell's_moment_μB": 0, "highest_filled_orbital": {"eV": 0.1, "percent_on_the_guest": 1}, "lowest_empty_orbital": {"eV": 3.08, "percent_on_the_guest": 0}}}}, "HSE06": {"moments_and_shares": "Hirshfeld's and Voronoi's, in our DFT code", "nearest_atoms_of_the_replaced_atom_Å": {"O": [1.78, 1.91, 1.94, 2.07, 2.12]}, "by_charge": {"+4": {"is_settled": false, "nearest_atoms_Å": {"O": [2.41, 2.46, 2.72, 2.74, 2.82, 2.93, 3.0]}, "guest_off_its_site_Å": 0.66, "largest_move_of_a_host_atom_Å": 1.93, "the_cell's_moment_μB": 2, "moment_on_the_guest_μB": 0.01, "highest_filled_orbital": {"eV": 0.2, "percent_on_the_guest": 0}, "lowest_empty_orbital": {"eV": 2.77, "percent_on_the_guest": 0}}, "+2": {"is_settled": false, "nearest_atoms_Å": {"O": [2.47, 2.48, 2.56, 2.61, 2.68, 2.89, 2.95]}, "guest_off_its_site_Å": 0.55, "largest_move_of_a_host_atom_Å": 1.55, "the_cell's_moment_μB": 2, "moment_on_the_guest_μB": 0.01, "highest_filled_orbital": {"eV": -0.04, "percent_on_the_guest": 0}, "lowest_empty_orbital": {"eV": 2.99, "percent_on_the_guest": 0}}, "-1": {"is_settled": false, "nearest_atoms_Å": {"O": [2.41, 2.44, 2.45, 2.63, 2.64, 2.98, 3.0, 3.0]}, "guest_off_its_site_Å": 0.62, "largest_move_of_a_host_atom_Å": 1.6, "the_cell's_moment_μB": 1, "moment_on_the_guest_μB": 0.0, "highest_filled_orbital": {"eV": -0.04, "percent_on_the_guest": 0}, "lowest_empty_orbital": {"eV": 2.94, "percent_on_the_guest": 0}}, "-2": {"is_settled": false, "nearest_atoms_Å": {"O": [2.41, 2.43, 2.43, 2.5, 2.6, 2.91]}, "guest_off_its_site_Å": 0.55, "largest_move_of_a_host_atom_Å": 1.39, "the_cell's_moment_μB": 0, "highest_filled_orbital": {"eV": 0.65, "percent_on_the_guest": 0}, "lowest_empty_orbital": {"eV": 4.26, "percent_on_the_guest": 0}}, "-4": {"is_settled": false, "nearest_atoms_Å": {"O": [2.36, 2.39, 2.39, 2.41, 2.43, 2.66]}, "guest_off_its_site_Å": 0.38, "largest_move_of_a_host_atom_Å": 0.98, "the_cell's_moment_μB": 0, "highest_filled_orbital": {"eV": 0.01, "percent_on_the_guest": 0}, "lowest_empty_orbital": {"eV": 4.25, "percent_on_the_guest": 0}}}}, "DD-RSH-CAM": {"moments_and_shares": "Hirshfeld's and Voronoi's, in our DFT code", "nearest_atoms_of_the_replaced_atom_Å": {"O": [1.77, 1.9, 1.94, 2.06, 2.12]}, "by_charge": {"+4": {"is_settled": false, "nearest_atoms_Å": {"O": [2.41, 2.48, 2.74, 2.76, 2.84, 2.93]}, "guest_off_its_site_Å": 0.65, "largest_move_of_a_host_atom_Å": 1.98, "the_cell's_moment_μB": 2, "moment_on_the_guest_μB": 0.01, "highest_filled_orbital": {"eV": 0.22, "percent_on_the_guest": 0}, "lowest_empty_orbital": {"eV": 4.17, "percent_on_the_guest": 0}}, "+2": {"is_settled": false, "nearest_atoms_Å": {"O": [2.46, 2.48, 2.56, 2.61, 2.7, 2.86, 2.99]}, "guest_off_its_site_Å": 0.52, "largest_move_of_a_host_atom_Å": 1.55, "the_cell's_moment_μB": 2, "moment_on_the_guest_μB": 0.0, "highest_filled_orbital": {"eV": -0.05, "percent_on_the_guest": 0}, "lowest_empty_orbital": {"eV": 4.29, "percent_on_the_guest": 0}}, "-1": {"is_settled": false, "nearest_atoms_Å": {"O": [2.4, 2.44, 2.44, 2.64, 2.66, 2.96]}, "guest_off_its_site_Å": 0.58, "largest_move_of_a_host_atom_Å": 1.61, "the_cell's_moment_μB": 1, "moment_on_the_guest_μB": 0.0, "highest_filled_orbital": {"eV": -0.06, "percent_on_the_guest": 0}, "lowest_empty_orbital": {"eV": 4.23, "percent_on_the_guest": 0}}, "-2": {"is_settled": false, "nearest_atoms_Å": {"O": [2.41, 2.42, 2.43, 2.51, 2.61, 2.9]}, "guest_off_its_site_Å": 0.53, "largest_move_of_a_host_atom_Å": 1.4, "the_cell's_moment_μB": 0, "highest_filled_orbital": {"eV": 0.56, "percent_on_the_guest": 0}, "lowest_empty_orbital": {"eV": 5.03, "percent_on_the_guest": 0}}, "-4": {"is_settled": false, "nearest_atoms_Å": {"O": [2.34, 2.38, 2.39, 2.4, 2.43, 2.69]}, "guest_off_its_site_Å": 0.38, "largest_move_of_a_host_atom_Å": 0.98, "the_cell's_moment_μB": 0, "highest_filled_orbital": {"eV": -0.02, "percent_on_the_guest": 0}, "lowest_empty_orbital": {"eV": 5.03, "percent_on_the_guest": 0}}}}}, "structure": {"host": {"relaxed_in": "r²SCAN", "relaxed_by": "our DFT code", "cell": {"a": 12.795, "b": 4.893, "c": 5.577, "beta": 104.55}, "sites": [["Nb", "8f", 0.1403, 0.2423, 0.2512], ["O", "4e", 0, 0.1056, 0.25], ["O", "8f", 0.1099, 0.4453, 0.9734], ["O", "8f", 0.2055, 0.07, 0.6279]], "starting_structure": "a measured one from the Crystallography Open Database"}, "defect_in_r²SCAN": {"supercell_vectors_Å": [[6.397, -7.339, 0.03], [-7.823, -2.446, 5.362], [-4.971, -7.339, -5.421]], "the_16_nearest_atoms_from_the_guest_by_charge_Å": {"+4, not settled": [["O", -0.5, 1.52, 1.77], ["O", 1.38, -2.0, -0.2], ["O", 2.18, 0.83, 1.29], ["O", -2.37, 1.1, -0.55], ["O", -0.2, 0.53, -2.71], ["O", -0.81, -1.85, -2.07], ["O", -2.04, -2.15, 0.46], ["O", 0.56, -0.95, 2.81], ["O", 2.55, 1.34, -1.42], ["O", 1.22, 3.12, -0.09], ["Nb", 0.96, -2.58, -2.09], ["Nb", 1.09, 2.61, -2.01], ["O", 1.99, -1.03, -2.78], ["O", -1.49, 0.68, -3.23], ["Nb", -3.64, -0.05, 0.47], ["O", -0.77, 2.99, -2.08]], "+2": [["O", -1.92, -1.46, 0.54], ["O", 1.27, -2.1, -0.27], ["O", 2.02, 0.71, 1.32], ["O", -1.51, 1.1, 1.82], ["O", 0.21, 0.67, -2.55], ["O", -2.56, 1.08, -0.7], ["O", 0.38, -1.13, 2.66], ["O", -0.91, -1.92, -2.14], ["O", 2.47, 1.23, -1.44], ["O", 1.07, 2.98, -0.1], ["Nb", 0.98, 2.58, -1.95], ["Nb", -3.39, -0.59, 0.2], ["O", -2.8, 0.84, 1.93], ["Nb", 0.86, -2.7, -2.16], ["O", 1.88, -1.17, -2.89], ["Nb", 3.04, 2.02, 0.51]], "-1": [["O", -0.79, 1.44, 1.73], ["O", 1.22, -2.08, -0.17], ["O", -1.95, -1.3, 0.72], ["O", 2.04, 0.72, 1.4], ["O", 0.18, 0.72, -2.49], ["O", -0.95, -1.87, -2.03], ["O", -2.62, 1.17, -0.56], ["O", 0.38, -1.11, 2.77], ["O", 2.45, 1.32, -1.34], ["O", 1.03, 3.04, 0.06], ["Nb", 0.91, 2.61, -1.8], ["Nb", 0.81, -2.65, -2.07], ["Nb", -3.42, -0.33, 0.62], ["O", 1.84, -1.13, -2.74], ["O", -0.93, 2.98, -2.05], ["Nb", 2.99, 2.17, 0.72]], "-2": [["O", -0.8, 1.52, 1.66], ["O", 1.24, -2.04, -0.28], ["O", -1.96, -1.28, 0.63], ["O", 0.12, 0.74, -2.35], ["O", 2.06, 0.76, 1.3], ["O", 0.39, -1.06, 2.66], ["O", -2.59, 1.21, -0.67], ["O", -0.95, -1.83, -2.13], ["O", 1.02, 3.04, -0.08], ["O", 2.55, 1.39, -1.43], ["Nb", 0.85, 2.56, -1.97], ["Nb", -3.4, -0.3, 0.5], ["Nb", 0.82, -2.61, -2.16], ["O", 1.87, -1.09, -2.83], ["Nb", 2.99, 2.21, 0.59], ["Nb", 2.12, -0.18, 3.17]], "-4": [["O", 0.19, 1.09, -2.08], ["O", -0.48, 2.09, 1.0], ["O", 1.5, -1.59, -0.93], ["O", -2.02, -1.04, -0.74], ["O", 0.61, -0.74, 2.23], ["O", 2.22, 1.13, 0.7], ["O", -2.51, 1.7, -1.29], ["O", -0.36, -3.16, 1.03], ["O", -0.69, -1.49, -2.93], ["Nb", -3.34, 0.15, -0.26], ["Nb", 2.34, 0.22, 2.62], ["Nb", -0.39, -2.29, 2.66], ["O", -3.11, 1.05, 1.36], ["O", -2.16, -1.49, 2.55], ["O", 3.1, -1.3, 1.45], ["Nb", 1.07, -2.19, -2.79]]}}}, "notes": {"on all the methods": ["Charges from +4 to −4 were calculated, in a supercell of 70 atoms whose images lie 9.7 Å apart. There, at one mean-value k-point, away from Γ, VASP relaxed 201 defect structures with PBEsol, and then, with r²SCAN, the best at each charge that the defect held. A relaxation stops, often at its first step in the second functional, once it is predicted to gain under 4 meV more in the first or 8 meV in the second (16 after its first step), and that gain is counted. One that runs out of steps may have up to 50 meV left. The size correction (after Kumagai and Oba) uses a static permittivity of 17 to 58 by axis. Of the structures in PBEsol, 84 began from random distortions, at charges of +4, +3, +1, 0, −1, −2 and −4, and 17 of these came to no usable end. Where PBEsol left other forms near the best there, the lowest few were relaxed in r²SCAN too. Last, six in PBEsol began from the best structure of a nearby charge. That stage, with its finds carried to nearby charges, lowered the first supercell's own state by 0.28 eV at +2 and 0.13 eV at +1. Since the first supercell's size can decide between close structures, three more of them, at charges of +3, −2 and −4, were relaxed in r²SCAN in a larger one too. No clearly lower state came of that.", "This K has no valence electron left to give once the defect's charge is −4, so at −2 the further holes are on the host's atoms.", "At a charge of +3 the larger supercell changed the energy by far more than is usual, so the two cells may have relaxed to different structures, and the energies and levels there are less sure.", "Only the nearest neighbours are listed, so longer bonds may be left out.", "Every value leaves out spin–orbit coupling, which in r²SCAN hardly changes the host's gap.", "The host was relaxed with its symmetry kept. On a coarser k-mesh that both codes took, VASP's gap with the supercell's PAW files differs from our DFT code's in HSE06 by −0.085 eV (−2.1%), and in DD-RSH-CAM by −0.088 eV (−1.8%). The conduction-band bottom is set by our DFT code's gap, so depths below it from VASP's cells would change by as much against VASP's own.", "DD-RSH-CAM's share of exact exchange comes from the electronic permittivity in r²SCAN, and wasn't made self-consistent. Fitted to the screening in the random-phase approximation on r²SCAN's bands, its inverse range is 1.41 Å⁻¹.", "The search can still miss a lower structure. In 91 settled defects of a random sample, twelve further random starting structures at each charge that they held lowered the least energy at some Fermi level by over 0.1 eV in 11, in r²SCAN's first supercell. The median of those falls was 0.4 eV (17% of the gap), and the largest 1.9 eV. Counting unstable charges too, 27 of 424 states fell by over 0.1 eV. This record's values include no such further random structures.", "At a charge of +2 and +1, the stage with random starts replaced the search's earlier state, for a gain of under 0.5 eV. That earlier state didn't go on to any larger supercell or hybrid, where it could be the lower. ", "To scale any error here, 0.1 eV is 2.5% of this crystal's gap in HSE06. The tests and other runs of ours that the methods' notes cite mostly used earlier builds of the programs."], "on r²SCAN": ["Aligned by the mean electrostatic potential, HSE06's valence-band top lies 0.70 eV below r²SCAN's, and its conduction-band bottom 0.35 eV above r²SCAN's, whose gap is 3.01 eV with the supercell's settings. Unless it is said below, a deep level stays put while those edges move, so its depth changes by that edge's shift.", "With r²SCAN, VASP also relaxed the states that are stable or nearly so in a larger supercell, of 168 atoms whose images lie 12.8 Å apart, and corrected them likewise. That changed their energies by +0.83 eV at +3, 0.00 eV at +2, +0.11 eV at +1, +0.44 eV at 0, +0.23 eV at −1, +0.21 eV at −2, +0.18 eV at −3 and +0.32 eV at −4. One more state was run in that cell, but at a charge of +4, not every run there finished and came to rest, so its energy is less sure. The results include those changes, while the structures and the relaxation that follows a capture are the first cell's. Any other charge takes the change of the nearest one that was repeated. Counting from the valence-band top, the first cell alone gave (+4/+3) at 1.30 eV; (+3/0) at 1.49 eV; (0/−1) at 1.65 eV; (−1/−2) at 1.92 eV; (−2/−4) at 2.10 eV. Not all of that is settled. A still larger cell might move (+4/+2) and the formation energy by up to as much again, either way.", "The level (+2/−1) takes more than one electron at once, but there the charge +1 lies 0.05 eV higher and 0 lies 0.10 eV higher, so near that a negative U isn't shown. The level (−2/−4) takes more than one electron at once (negative U), and there the charge −3 lies 0.69 eV higher.", "At a charge of −4, it has 6 O at 2.35 to 2.59 Å, where Nb had 6 O at 1.80 to 2.22 Å, and lies 0.4 Å off the site, and one O atom has moved 0.9 Å away from the defect's site. At a charge of −2, it has 6 O at 2.39 to 2.89 Å, where Nb had 6 O at 1.80 to 2.22 Å, and lies 0.6 Å off the site, and one O atom has moved 1.3 Å away from the defect's site, and two O have formed a bond of 1.49 Å. At a charge of −1, with one unpaired electron and 82% of the atoms' spin on two O, it has 6 O at 2.39 to 2.91 Å, where Nb had 5 O at 1.80 to 2.13 Å, and lies 0.7 Å off the site, and one O atom has moved 1.6 Å away from the defect's site, and two O have formed a bond of 1.34 Å. At a charge of +2, with two unpaired electrons and 84% of the atoms' spin on four O, it has 7 O at 2.47 to 2.91 Å, where Nb had 6 O at 1.80 to 2.22 Å, and lies 0.6 Å off the site, and one O atom has moved 1.5 Å away from the defect's site, and two O have formed a bond of 1.32 Å. At a charge of +4, with two unpaired electrons and 87% of the atoms' spin on two O, it has 6 O at 2.39 to 2.89 Å, where Nb had 5 O at 1.80 to 2.13 Å (of which 1 O is now 3.00 Å away), and lies 0.7 Å off the site, and one O atom has moved 1.8 Å away from the defect's site, and two O have formed a bond of 1.23 Å.", "At a charge of 0 it or the atoms near it can rearrange, but the best such structure that was found misses being stable by 0.10 eV where it comes nearest: it has 6 O at 2.40 to 2.91 Å, where Nb had 5 O at 1.80 to 2.13 Å, and lies 0.7 Å off the site, and one O atom has moved 1.9 Å away from the defect's site, and two O have formed a bond of 1.40 Å.", "At a charge of −1 the defect can capture an electron from the conduction-band bottom, which frees 2.15 eV. The atoms then move, by 2.7 amu^½ Å in mass-weighted distance, and give 1.11 eV to phonons, so the emission peaks at 1.04 eV. Of that relaxation, 0.25 eV is the correction for the cell's size, mostly for the ions' polarisation beyond it. The motion and its forces are only those within the cell. By the forces that set off that motion, the phonons' mean energy is 81 meV, and so the Huang–Rhys factor is 14. That makes the band 0.71 eV wide at half its height in the cold, and 0.74 eV at 300 K. The two states' parabolas cross 0.24 eV up, which is the classical barrier to capture without light. Any error in HSE06's gap passes into these energies. Stiff modes rule the phonons' mean energy, so the Huang–Rhys factor is a lower bound. In our tests of an earlier version of this method in GaN, emission peaks were 0.15 to 0.9 eV too low, or 4 to 26% of its gap.", "At a charge of +4 the larger supercell gave no usable energy for its lowest state, so that charge's energy and levels aren't settled. Whether a charge more positive than +2 is stable isn't known, since that turns on an energy that this method can't give.", "These numbers aren't settled, and are only for information. With the Fermi level at the valence-band top, the formation energy came out at 1.70 eV at a charge of +4 and 2.99 eV at +3. Counted from the valence-band top, the runs put the level (+4/+2) at 1.11 eV.", "O₂ is taken as no richer than at 1000 K and 1 bar, and all else is at 0 K. With the Fermi level less than 0.38 eV below the conduction-band bottom its energy is below zero, so it would form until it had pushed the Fermi level back.", "The supercell's shape and volume were held, and the strain around this K reaches its images, so the formation energies may be too high or too low.", "In such a compound of Nb, HSE06's gap may be too wide as well as too narrow, and the levels' depths err with it. The edges' error also passes into the formation energies of charged states, and of those with a shallow or localised carrier.", "At a charge of +2, some of the holes are in a bond between the host's own O atoms. In r²SCAN the lowest such bond that we found in the perfect crystal, calculated likewise, has its own level (+2/0) 0.82 eV above the valence-band top. The perfect crystal wasn't tried with several such bonds, which may attract each other, so a level at which a second one forms may still be the host's.", "The chemical potentials rest on energies at 0 K in r²SCAN, by our DFT code, of the elements, the host and any competing phases, each relaxed within its symmetry and searched for lower magnetic states in small cells. Those phases were picked from lists of known and predicted crystals by earlier calculations and learned potentials' estimates, so one may have been missed. Unmeasured cells that seem to be only the host with a little of the guest weren't counted.", "Between the charges +4 and +2 this K's Bader charge changes by only 0.01 e, so the carriers that make that difference probably lie mostly on the host's atoms.", "Between the charges +2 and −1 this K's Bader charge changes by only 0.02 e, so the carriers that make that difference probably lie mostly on the host's atoms.", "Between the charges −1 and −2 this K's Bader charge changes by only 0.01 e, so the carriers that make that difference probably lie mostly on the host's atoms.", "Between the charges −2 and −4 this K's Bader charge changes by only 0.01 e, so the carriers that make that difference probably lie mostly on the host's atoms."], "on HSE06": ["Our DFT code then relaxed the perfect cell and eleven of the defect's structures in HSE06, on the same lattice. The perfect cell's atoms moved by up to 0.11 Å, which gained 1.05 eV, and the defect's structures were given the same moves beforehand. The valence-band top and the gap of 4.08 eV are HSE06's by our DFT code for the crystal's own cell, whose atoms were relaxed likewise, but on a k-mesh and with its symmetry kept. That widened the gap by 0.02 eV.", "The study in r²SCAN has these doubts. At a charge of +4 the larger supercell gave no usable energy for its lowest state, so that charge's energy and levels aren't settled. Whether a charge more positive than +2 is stable isn't known, since that turns on an energy that this method can't give. The hybrid started only from its structures, so a level beside a charge of +4 isn't settled here either.", "At each structure's end our DFT code searched for a lower electronic state, with the net spin free. The atoms were held in that search, so it can miss a state that is lower only once they have moved. For the states that count it found none more than 0.03 eV lower.", "With r²SCAN, VASP also relaxed the states that are stable or nearly so in a larger supercell, of 168 atoms whose images lie 12.8 Å apart, and corrected them likewise. That changed their energies by +0.83 eV at +3, 0.00 eV at +2, +0.11 eV at +1, +0.44 eV at 0, +0.23 eV at −1, +0.21 eV at −2, +0.18 eV at −3 and +0.32 eV at −4. One more state was run in that cell, but at a charge of +4, not every run there finished and came to rest, so its energy is less sure. HSE06 wasn't run in that cell, and its energies at those charges are given the same changes. A still larger cell might move a level by up to as much again, either way. Any other charge takes the change of the nearest one that was repeated.", "As the Fermi level rises through the gap, the defect's charge seems to go from +4 to +2, then −1, then −2, then −4. (+4/+2) isn't settled, and came out 1.20 eV above the valence-band top and 2.88 eV below the conduction-band bottom. It takes more than one electron at once (negative U), and there the charge +3 lies 0.27 eV higher. (+2/−1) lies 1.56 eV above the valence-band top and 2.52 eV below the conduction-band bottom. It takes more than one electron at once (negative U), and there the charge +1 lies 0.19 eV higher and 0 lies 0.12 eV higher. (−1/−2) lies 1.93 eV above the valence-band top and 2.15 eV below the conduction-band bottom. (−2/−4) lies 2.21 eV above the valence-band top and 1.87 eV below the conduction-band bottom. It takes more than one electron at once (negative U), and there the charge −3 lies 0.80 eV higher.", "Counting from the valence-band top, the study from r²SCAN's energies, in HSE06's gap of 4.06 eV on r²SCAN's structure, has (+4/+2) at 1.11 eV; (+2/−1) at 1.53 eV; (−1/−2) at 1.91 eV; (−2/−4) at 2.15 eV. Not all of that study's levels are settled.", "At a charge of −4, it has 6 O at 2.36 to 2.66 Å, where Nb had 6 O at 1.76 to 2.22 Å, and lies 0.4 Å off the site, and one O atom has moved 1.0 Å away from the defect's site. At a charge of −2, it has 6 O at 2.41 to 2.91 Å, where Nb had 6 O at 1.76 to 2.22 Å, and lies 0.6 Å off the site, and one O atom has moved 1.4 Å away from the defect's site, and two O have formed a bond of 1.44 Å. At a charge of −1, with one unpaired electron and 90% of the atoms' spin on two O, it has 5 O at 2.41 to 2.64 Å, where Nb had 5 O at 1.76 to 2.13 Å, and lies 0.6 Å off the site, and one O atom has moved 1.6 Å away from the defect's site, and two O have formed a bond of 1.31 Å. At a charge of +2, with two unpaired electrons and 91% of the atoms' spin on four O, it has 7 O at 2.47 to 2.95 Å, where Nb had 6 O at 1.76 to 2.22 Å, and lies 0.6 Å off the site, and one O atom has moved 1.5 Å away from the defect's site, and two O have formed a bond of 1.28 Å. At a charge of +4, with two unpaired electrons and 91% of the atoms' spin on two O, it has 6 O at 2.41 to 2.93 Å, where Nb had 5 O at 1.76 to 2.13 Å, and lies 0.7 Å off the site, and one O atom has moved 1.9 Å away from the defect's site, and two O have formed a bond of 1.19 Å.", "At a charge of 0 it can rearrange, but the best such structure that was found misses being stable by 0.12 eV where it comes nearest: it has 5 O at 2.41 to 2.80 Å, where Nb had 5 O at 1.76 to 2.13 Å, and lies 0.7 Å off the site, and one O atom has moved 1.9 Å away from the defect's site, and two O have formed a bond of 1.39 Å.", "The defect's own relaxation in HSE06 gained 1.58 eV at +4, 1.12 eV at +3, 0.49 eV at +2, 0.34 eV at +1, 0.52 eV at 0, 0.20 eV at −1, 0.18 eV at −2, 0.20 eV at −3 and 0.20 eV at −4.", "At a charge of −1 the defect can capture an electron from the conduction-band bottom, which frees 2.15 eV. The atoms then move, by 2.6 amu^½ Å in mass-weighted distance, and give 1.32 eV to phonons, so the emission peaks at 0.83 eV. Of that relaxation, 0.25 eV is the correction for the cell's size, mostly for the ions' polarisation beyond it. The motion and its forces are only those within the cell. By the forces that set off that motion, the phonons' mean energy is 86 meV, and so the Huang–Rhys factor is 15. That makes the band 0.79 eV wide at half its height in the cold, and 0.82 eV at 300 K. The two states' parabolas cross 0.13 eV up, which is the classical barrier to capture without light. Any error in HSE06's gap passes into these energies. Stiff modes rule the phonons' mean energy, so the Huang–Rhys factor is a lower bound. This hybrid's light, as it's calculated here, wasn't checked against measurement.", "In such a compound of Nb, HSE06's gap may be too wide as well as too narrow, and the levels' depths err with it.", "The search can miss holes that are trapped on separate anions, and the hybrid was given a further start for them only where its notes say so, on one choice of atoms. So a state with several holes may lie lower than any here, by some tenths of an eV or more, which would move or add levels on the valence band's side.", "At a charge of +4 or +2, some of the holes are in a bond between the host's own O atoms. In HSE06 the lowest such bond that we found in the perfect crystal, calculated likewise, has its own level (+2/0) 0.92 eV above the valence-band top. The perfect crystal wasn't tried with several such bonds, which may attract each other, so a level at which a second one forms may still be the host's."], "on DD-RSH-CAM": ["Our DFT code then relaxed the perfect cell and twelve of the defect's structures in DD-RSH-CAM, on the same lattice. The perfect cell's atoms moved by up to 0.15 Å, which gained 1.88 eV, and the defect's structures were given the same moves beforehand. The valence-band top and the gap of 4.82 eV are DD-RSH-CAM's by our DFT code for the crystal's own cell, whose atoms were relaxed likewise, but on a k-mesh and with its symmetry kept. That hardly changed the gap. DD-RSH-CAM's share of exact exchange falls from 100% at short range to 18% at long range, which is the inverse of the crystal's electronic permittivity, and is half way between at 0.3 Å. Where a band edge is made of d levels whose shell isn't full, DD-RSH-CAM's gap can be far too wide: by 1 to 3 eV in the monoxides from MnO to NiO (Liu et al., 2020, J. Phys.: Condens. Matter 32, 015502). In our tests it is 0.7 eV too wide in TiO₂, whose shell is empty, and in LiCoO₂, whose cobalt has no moment, it is 6.5 eV where HSE06 gives 4.2.", "The study in r²SCAN has these doubts. At a charge of +4 the larger supercell gave no usable energy for its lowest state, so that charge's energy and levels aren't settled. Whether a charge more positive than +2 is stable isn't known, since that turns on an energy that this method can't give. But for a further hole, the hybrid started only from its structures, so a level beside a charge of +4 isn't settled here either.", "At each structure's end our DFT code searched for a lower electronic state, with the net spin free. The atoms were held in that search, so it can miss a state that is lower only once they have moved. For the states that count it found none more than 0.03 eV lower.", "At a charge of 0 the defect was also relaxed from this hybrid's state at a charge of −1, with a further hole put on another O nearby, which gave no clearly lower state with that hole trapped.", "With r²SCAN, VASP also relaxed the states that are stable or nearly so in a larger supercell, of 168 atoms whose images lie 12.8 Å apart, and corrected them likewise. That changed their energies by +0.83 eV at +3, 0.00 eV at +2, +0.11 eV at +1, +0.44 eV at 0, +0.23 eV at −1, +0.21 eV at −2, +0.18 eV at −3 and +0.32 eV at −4. One more state was run in that cell, but at a charge of +4, not every run there finished and came to rest, so its energy is less sure. DD-RSH-CAM wasn't run in that cell, and its energies at those charges are given the same changes. A still larger cell might move a level by up to as much again, either way. Any other charge takes the change of the nearest one that was repeated.", "As the Fermi level rises through the gap, the defect's charge seems to go from +4 to +2, then −1, then −2, then −4. (+4/+2) isn't settled, and came out 1.82 eV above the valence-band top and 3.00 eV below the conduction-band bottom. It takes more than one electron at once (negative U), and there the charge +3 lies 0.37 eV higher. (+2/−1) lies 2.15 eV above the valence-band top and 2.66 eV below the conduction-band bottom. It takes more than one electron at once (negative U), and there the charge +1 lies 0.33 eV higher and 0 lies 0.23 eV higher. (−1/−2) lies 2.59 eV above the valence-band top and 2.23 eV below the conduction-band bottom. (−2/−4) lies 2.81 eV above the valence-band top and 2.01 eV below the conduction-band bottom. It takes more than one electron at once (negative U), and there the charge −3 lies 0.60 eV higher.", "Counting from the valence-band top, the study from r²SCAN's energies, in HSE06's gap of 4.1 eV, has (+4/+2) at 1.11 eV; (+2/−1) at 1.53 eV; (−1/−2) at 1.91 eV; (−2/−4) at 2.15 eV. That puts (+4/+2) 2.95 eV, (+2/−1) 2.53 eV, (−1/−2) 2.15 eV and (−2/−4) 1.91 eV below HSE06's conduction-band bottom. Not all of that study's levels are settled.", "At a charge of −4, it has 6 O at 2.34 to 2.69 Å, where Nb had 6 O at 1.75 to 2.21 Å, and lies 0.4 Å off the site, and one O atom has moved 1.0 Å away from the defect's site. At a charge of −2, it has 6 O at 2.41 to 2.90 Å, where Nb had 6 O at 1.75 to 2.21 Å, and lies 0.5 Å off the site, and one O atom has moved 1.4 Å away from the defect's site, and two O have formed a bond of 1.43 Å. At a charge of −1, with one unpaired electron and 92% of the atoms' spin on two O, it has 5 O at 2.40 to 2.66 Å, where Nb had 5 O at 1.75 to 2.12 Å, and lies 0.6 Å off the site, and one O atom has moved 1.6 Å away from the defect's site, and two O have formed a bond of 1.30 Å. At a charge of +2, with two unpaired electrons and 93% of the atoms' spin on four O, it has 7 O at 2.46 to 2.99 Å, where Nb had 6 O at 1.75 to 2.21 Å, and lies 0.5 Å off the site, and one O atom has moved 1.6 Å away from the defect's site, and two O have formed a bond of 1.27 Å. At a charge of +4, with two unpaired electrons and 94% of the atoms' spin on two O, it has 6 O at 2.41 to 2.93 Å, where Nb had 5 O at 1.75 to 2.12 Å, and lies 0.7 Å off the site, and one O atom has moved 2.0 Å away from the defect's site, and two O have formed a bond of 1.16 Å.", "At a charge of 0 it can rearrange, but the best such structure that was found misses being stable by 0.23 eV where it comes nearest: it has 5 O at 2.41 to 2.83 Å, where Nb had 5 O at 1.75 to 2.12 Å, and lies 0.7 Å off the site, and one O atom has moved 2.0 Å away from the defect's site, and two O have formed a bond of 1.38 Å.", "The defect's own relaxation in DD-RSH-CAM gained 2.77 eV at +4, 2.08 eV at +3, 0.95 eV at +2, 0.64 eV at +1, 0.98 eV at 0, 0.36 eV at −1, 0.29 eV at −2, 0.42 eV at −3 and 0.33 eV at −4.", "The following capture's numbers are only for information, and aren't settled, since one of its two states isn't counted as stable. At a charge of +1 the defect can capture a hole from the valence-band top, which frees 2.48 eV. The atoms then move, by 3.4 amu^½ Å in mass-weighted distance, and give 1.67 eV to phonons, so the emission peaks at 0.81 eV. Of that relaxation, 0.31 eV is the correction for the cell's size, mostly for the ions' polarisation beyond it. The motion and its forces are only those within the cell. By the forces that set off that motion, the phonons' mean energy is 90 meV, and so the Huang–Rhys factor is 19. That makes the band 0.91 eV wide at half its height in the cold, and 0.94 eV at 300 K. The two states' parabolas cross 0.10 eV up, which is the classical barrier to capture without light. Any error in DD-RSH-CAM's gap passes into these energies. This capture is at the level (+2/+1), 2.48 eV above the valence-band top and 2.33 eV below the conduction-band bottom. That isn't among the levels above, since the state at a charge of +1 misses being stable by 0.33 eV where it comes nearest. In that state, with one unpaired electron and 92% of the atoms' spin on two O, it has 7 O at 2.45 to 2.96 Å, where Nb had 6 O at 1.75 to 2.21 Å, and lies 0.5 Å off the site, and one O atom has moved 1.6 Å away from the defect's site, and two O have formed a bond of 1.29 Å.", "The search can miss holes that are trapped on separate anions, and the hybrid was given a further start for them only where its notes say so, on one choice of atoms. So a state with several holes may lie lower than any here, by some tenths of an eV or more, which would move or add levels on the valence band's side.", "At a charge of +4 or +2, some of the holes are in a bond between the host's own O atoms. In DD-RSH-CAM the lowest such bond that we found in the perfect crystal, calculated likewise, has its own level (+2/0) 1.52 eV above the valence-band top. The perfect crystal wasn't tried with several such bonds, which may attract each other, so a level at which a second one forms may still be the host's.", "A further hole began with its spin parallel to the others. "]}, "run_times": ["HSE06 single point, with a search for lower states, in our DFT code, 2 runs (70 atoms): 178 to 276 s each on 8 vCPUs (AMD EPYC).", "HSE06 relaxation, with a search for lower states, in our DFT code, 12 runs (70 atoms): 216 to 2,021 s each on 8 vCPUs (AMD EPYC, Intel Xeon).", "HSE06 band edges of the host in our DFT code (14 atoms): 23 s on 16 vCPUs (AMD EPYC).", "HSE06 relaxation of the host's own cell in our DFT code (14 atoms): 71 s on 8 vCPUs (AMD EPYC).", "HSE06 band edges of the host in our DFT code (14 atoms): 105 s on 8 vCPUs (Intel Xeon).", "DD-RSH-CAM single point, with a search for lower states, in our DFT code, 2 runs (70 atoms): 458 to 817 s each on 8 vCPUs (AMD EPYC, Intel Xeon).", "DD-RSH-CAM relaxation, with a search for lower states, in our DFT code, 13 runs (70 atoms): 336 to 10,534 s each on 8 vCPUs (AMD EPYC, Intel Xeon).", "DD-RSH-CAM band edges of the host in our DFT code (14 atoms): 26 s on 16 vCPUs (AMD EPYC).", "DD-RSH-CAM relaxation of the host's own cell in our DFT code (14 atoms): 243 s on 8 vCPUs (Intel Xeon).", "DD-RSH-CAM band edges of the host in our DFT code (14 atoms): 176 s on 8 vCPUs (Intel Xeon).", "HSE06 single point of a reference in our DFT code, 2 runs (1 atoms): 16 to 20 s each on 8 vCPUs (AMD EPYC).", "r²SCAN single point, with a search for lower states, in our DFT code, 6 runs (70 atoms): 66 to 353 s each on 8 vCPUs (Intel Xeon).", "r²SCAN single point of a reference in our DFT code, 2 runs (1 atoms): 4 to 5 s each on 8 vCPUs (AMD EPYC).", "G₀W₀ of the host in our DFT code (14 atoms): 17 s on 16 vCPUs (AMD EPYC).", "G₀W₀ of a doped supercell in our DFT code (70 atoms): 72 s on 16 vCPUs (Intel Xeon)."]}